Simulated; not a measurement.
{"formula": "SrMg3GeN4", "space_group": "Cm", "property": "effective masses", "method": {"name": "r²SCAN without spin–orbit coupling or phonons, as the bare bands' conductivity masses, averaged over each edge's carriers at 300 K", "program": "The DFT code and BoltzTraP2 26.3.1", "known_error": "In our tests against HSE06 with spin–orbit coupling, r²SCAN's mean masses were 8% off for the electrons of 12 semiconductors and 13% off for the holes of nine, which were mostly too light."}, "notes": ["A carrier's mass is the harmonic mean over directions.", "The distance to the next band is the least at one k-point, among the states within 0.1 eV of the edge.", "Values are capped at 50 mₑ. A heavier mass is only rough, and the interpolation's noise can make it far too light.", "Coordinates of k are in the reciprocal axes of the conventional cell.", "The remaining notes are on the crystal's structure and ground state.", "The gap in r²SCAN is typically 20 to 30% too narrow, by our tests."], "values": {"electron_mass_mₑ": 0.28, "electron_masses_by_direction_mₑ": {"along b": 0.2, "at 20° from c": 0.29, "at 20° from the normal to the bc plane": 0.44}, "electron_density_of_states_mass_mₑ": 0.28, "effective_density_of_conduction_states_at_300_K_per_cm3": 3.8e+18, "conduction_bottom_at": "Γ", "distance_to_the_next_conduction_band_eV": 2.08, "hole_mass_mₑ": 1.4, "hole_masses_by_direction_mₑ": {"along b": 0.52, "at 4° from a": 5.3, "at 4° from the normal to the ab plane": "over 50"}, "hole_density_of_states_mass_mₑ": 3.6, "effective_density_of_valence_states_at_300_K_per_cm3": 1.7e+20, "valence_top_at": "zone-boundary point k = (0, 0, 0.5)", "distance_to_the_next_valence_band_eV": 0.21}, "structure": {"cell": {"a": 11.793, "b": 3.35, "c": 8.39, "beta": 134.57}, "sites": [["Sr", "2a", 0, 0, 0], ["Mg", "2a", 0.1713, 0, 0.8243], ["Mg", "2a", 0.364, 0, 0.5533], ["Mg", "2a", 0.8119, 0, 0.1887], ["Ge", "2a", 0.6254, 0, 0.433], ["N", "2a", 0.2045, 0, 0.6109], ["N", "2a", 0.4122, 0, 0.1815], ["N", "2a", 0.5885, 0, 0.8568], ["N", "2a", 0.7415, 0, 0.3562]], "relaxed_in": "r²SCAN", "starting_structure": "a calculated one from the Materials Project"}, "ground_state": {"method": "r²SCAN", "program": "dft", "energy_above_hull_meV_per_atom": 66, "magnetic_order": "none"}, "notes_on_the_results": {"notes": ["Holes, whose edge lies at the zone-boundary point k = (0, 0, 0.5): 0.52 mₑ along b, 5.34 at 4° from a and 64 at 4° from the normal to the ab plane, with a harmonic mean of 1.41. Their density-of-states mass, with all bands and valleys, is 3.62 mₑ. At the edge's own wavevector, the next band lies 0.80 eV lower. Among the states within 0.1 eV of the edge, that vertical distance falls to about 0.21 eV.", "The remaining notes are on the crystal's structure and ground state.", "The crystal lies 66 meV per atom above another structure of this formula, one built by analogy with a form of SrMg₃SiN₄, in space group I4_1/a."]}, "run_times": {"this_property": ["r²SCAN single point with band energies (9 atoms, 81 k-points, bands at 134 k-points): 17 s on 4 vCPUs (Intel Xeon).", "r²SCAN single point with band energies, 4 runs (9 atoms, 81 k-points): from 8 s (bands at 266 k-points) to 11 s (bands at 320 k-points) on 16 vCPUs (AMD EPYC), summing to 35 s.", "BoltzTraP2, band interpolation and Boltzmann transport (9 atoms, 3 bands, 625 irreducible k-points): 11 s on 4 vCPUs (AMD EPYC).", "Together these used 11 vCPU-minutes."]}}